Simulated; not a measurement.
{"formula": "TmCu4Ag", "space_group": "F-43m", "property": "Bader charges", "method": {"name": "r²SCAN, with Bader's analysis of the density", "program": "our DFT code", "known_error": "In our tests on ten compounds of lanthanides with 4f in the core, our DFT code's charge on the lanthanide was 0.03 to 0.08 e higher than VASP's, and no other element's differed by more."}, "notes": ["A Bader charge is not an oxidation state: in a salt it's usually smaller, and in an alloy it also counts how the atoms share the space.", "Our own script averages the atoms' charges, and gives any maximum of the density on a bond between two like atoms of a non-metal or metalloid to those atoms.", "Electrons between the atoms, as in an electride, count as an atom's unless the density has a maximum there.", "The remaining notes are on the crystal's structure and ground state.", "Tm is calculated as trivalent, with its 4f electrons held in the core, so their moment and levels are left out. Its PAW file is pslibrary's, regenerated with an added f projector that was set by agreement with VASP."], "values": {"mean_charges_e": {"Tm": 1.61, "Cu": -0.3, "Ag": -0.41}, "mean_basin_volumes_Å3": {"Tm": 14.2, "Cu": 13.5, "Ag": 18.6}}, "structure": {"cell": {"a": 7.028}, "sites": [["Tm", "4a", 0, 0, 0], ["Cu", "16e", 0.6242, 0.6242, 0.6242], ["Ag", "4c", 0.25, 0.25, 0.25]], "relaxed_in": "r²SCAN", "starting_structure": "a calculated one from the Materials Project"}, "ground_state": {"method": "r²SCAN", "program": "our DFT code", "energy_above_hull_meV_per_atom": 0, "magnetic_order_without_4f_moments": "none"}, "run_times": {"this_property": ["Our DFT code, r²SCAN single point with Bader charges (6 atoms, 1,024 k-points): 17 s on 4 vCPUs (AMD EPYC)."]}}